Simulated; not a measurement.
{"formula": "BeSnP2", "space_group": "I-42d", "property": "second-order optical susceptibility", "method": {"name": "r²SCAN perturbation theory to third order, for the electrons at low frequency with the ions held", "program": "The DFT code, with our own scripts for the figures over directions", "known_error": "In our tests on CdTe, ZnGeP₂, GaAs and ZnO, whose gaps in r²SCAN are under 1.5 eV, the largest entries were 1.2, 1.2, 1.35 and 3.2 times those measured with infrared light (ZnO's by Zu et al., arXiv:2304.14532), and a smaller entry was far rougher."}, "notes": ["The response has local fields but no excitons, and keeps r²SCAN's own gap, which is about 1.2 eV on its k-mesh, though a mesh can miss the band edges.", "d is half of χ⁽²⁾, in Voigt's notation with x, y and z along a, b and c. Symmetry, and Kleinman's at low frequency, gives the entries that aren't listed, and all change sign in the inverted crystal.", "A powder's d is Kurtz and Perry's root mean square over orientations, which ignores phase matching. The largest d is a size, without its sign.", "A direction in square brackets is a lattice vector's.", "The values leave out spin–orbit coupling.", "The remaining notes are on the crystal's structure and ground state.", "The gap in r²SCAN is typically 20 to 30% too narrow, by our tests."], "structure": {"cell": {"a": 5.408, "c": 10.874}, "sites": [["Be", "4a", 0, 0, 0], ["Sn", "4b", 0, 0, 0.5], ["P", "8d", 0.1986, 0.25, 0.125]], "relaxed_in": "r²SCAN", "starting_structure": "a calculated one from the Materials Project"}, "values": {"powder_d_pm_per_V": 25.2, "largest_d_with_pump_and_harmonic_polarised_alike_pm_per_V": 34.4, "light_polarised_for_that_d": "along [221]", "d_pm_per_V": {"d14": 29.8}, "refractive_indices_for_light_polarised": {"across c": 3.162, "along c": 3.071}, "miller_ratio_pm_per_V": 0.037}, "ground_state": {"method": "r²SCAN", "program": "dft", "energy_above_hull_meV_per_atom": 5, "magnetic_order": "none"}, "notes_on_the_results": {"notes": ["Miller's ratio is the powder's d over the cube of the mean linear susceptibility. The run bounds its own numerical error at 0.03 pm/V in an entry of d."]}, "run_times": {"this_property": ["r²SCAN DFPT Raman tensors and χ⁽²⁾ with their ground state (8 atoms, 5×5×5 k-mesh, 9×9×9 k-mesh for the density and further k-points of its own for the field's response): 2.3 min on 16 vCPUs (AMD EPYC)."]}}